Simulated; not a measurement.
{"formula": "BaSrSn", "space_group": "Pnma", "property": "spin–orbit splittings at the band edges", "method": {"name": "r²SCAN with spin–orbit coupling", "program": "dft", "known_error": "In our tests on 11 semiconductors with no atom heavier than tellurium, r²SCAN's split-off energies were typically 5% under the measured ones (in Carrier and Wei, arXiv:cond-mat/0403409), while its gaps are usually too narrow, and its spin splittings have had only one test against measurement (Sakano et al., arXiv:1205.3005)."}, "notes": ["The bands, and so the gap, were made self-consistent with spin–orbit coupling, with no atom moved.", "The crystal has an inversion, which with time reversal keeps every level twofold, so no band's spins are split."], "caution": "The crystal's structure or ground state is in some doubt; see the notes after the results.", "values": {"r²SCAN_gap_without_the_coupling_eV": 0.31, "r²SCAN_gap_with_the_coupling_eV": 0.3, "valence_top_at": "Γ", "conduction_bottom_at": "Γ", "valence_spin_splitting_meV": 0, "valence_spin_splitting_coefficient_α_eV_Å": 0, "conduction_spin_splitting_meV": 0, "conduction_spin_splitting_coefficient_α_eV_Å": 0}, "structure": {"cell": {"a": 8.955, "b": 5.484, "c": 10.153}, "sites": [["Ba", "4c", 0.0228, 0.25, 0.1797], ["Sr", "4c", 0.1474, 0.25, 0.5754], ["Sn", "4c", 0.2643, 0.25, 0.8944]], "relaxed_in": "r²SCAN", "starting_structure": "a calculated one from the Alexandria database"}, "ground_state": {"method": "r²SCAN", "program": "dft", "energy_above_hull_meV_per_atom": 0, "magnetic_order": "none"}, "notes_on_the_results": {"notes": ["Without the coupling, neither edge is a threefold level that lies clear of the other bands, so no split-off energy is given.", "The remaining notes are on the crystal's structure and ground state.", "In r²SCAN, a gap as narrow as this crystal's is often half the real one, or less."]}, "run_times": {"this_property": ["r²SCAN+SOC single point with band energies (12 atoms, 45 k-points, with a search for the band edges over many further k-points): 24 s on 16 vCPUs (AMD EPYC)."]}}